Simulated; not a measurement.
{"formula": "AgBi4F13", "space_group": "I-4", "property": "point defect", "of": {"defect": "O on F's site", "site": ["F", "2c", 0, 0.5, 0.25]}, "method": {"name": "HSE06 supercell at one k-point, with the atoms held where r²SCAN left them after a search in PBEsol, and corrected for its size", "program": "VASP 6.6.1, with our DFT code for the band gap and the permittivities, and pydefect 0.10.1 for the correction", "known_error": "Only two deep acceptors' levels were checked, which were 0.06 and 0.13 eV deeper than measured; it binds localised holes less deeply than our study in r²SCAN, by up to 2 eV in the widest gaps."}, "notes": ["Only the nearest neighbours are listed, so longer bonds may be left out.", "In such a compound of Bi, HSE06's gap may be too wide as well as too narrow, and the levels' depths err with it.", "The remaining notes are on the crystal's structure and ground state.", "r²SCAN puts Cu's and Ag's filled d levels too high, so such a compound's gap is typically 1 to 2 eV too narrow, and can close.", "With spin–orbit coupling a gap in r²SCAN is usually too narrow, so it needn't be nearer the real one than the gap without."], "caution": "Some of these results are doubtful; see the notes after them.", "structure": {"cell": {"a": 9.093, "c": 6.043}, "sites": [["Ag", "2a", 0, 0, 0], ["Bi", "8g", 0.0618, 0.2976, 0.5095], ["F", "2c", 0, 0.5, 0.25], ["F", "8g", 0.0665, 0.3588, 0.8935], ["F", "8g", 0.0834, 0.8588, 0.6871], ["F", "8g", 0.1204, 0.7704, 0.2765]], "relaxed_in": "r²SCAN", "starting_structure": "a guess, made by putting other elements into another crystal's structure, and relaxing or resizing it with learned potentials"}, "values": {"host_band_gap_eV": 5.66, "stable_charges": [0, -1], "further_charges_may_be_stable": true, "transition_levels": [{"charges": "0/-1", "above_valence_band_eV": null, "below_conduction_band_eV": null}]}, "ground_state": {"method": "r²SCAN", "program": "our DFT code", "energy_above_hull_meV_per_atom": 0, "magnetic_order": "none"}, "notes_on_the_results": {"notes": ["Charges from +1 to −1 were calculated, in a supercell of 72 atoms whose images lie 10.9 Å apart. There, at one mean-value k-point, away from Γ, VASP relaxed eleven defect structures with PBEsol, and then, with r²SCAN, the best at each charge that the defect held. A relaxation stops, often at its first step in the second functional, once it is predicted to gain under 4 meV more in the first or 8 meV in the second, and that gain is counted. One that runs out of steps may have up to 50 meV left. The size correction (after Kumagai and Oba) uses a static permittivity of 20 to 36 by axis. Of three sites it is on the one that is lowest at a charge of −1, by 0.30 and 0.33 eV in PBEsol. Its other charges were started only there, and on another site its levels may differ. Of the four sites that F has, only three were calculated.", "VASP then ran HSE06 on two of the defect's structures and on the perfect cell, with the atoms held. Those are the states that were stable in r²SCAN or might become so, and the hybrid hasn't tested any other charge. The valence-band top is the perfect cell's highest level, moved by r²SCAN's step from its k-point to the true top, and the gap of 5.7 eV is HSE06's by our DFT code. These values leave out spin–orbit coupling, which narrows the ground state's gap by 0.84 eV.", "As the Fermi level rises through the gap, the defect's charge goes from 0 to −1. (0/−1) isn't settled: at a charge of 0, the study in r²SCAN, with self-interaction taken out, traps its hole, and the hybrid binds it less than that study does, and by under 0.6 eV if at all, on a structure from that study. It isn't known whether the defect can turn positive.", "Counting from the valence-band top, the study from r²SCAN's energies, in the same gap, has (0/−1) at 1.49 eV. That study's energy at a charge of 0 isn't plain r²SCAN's, whose self-interaction tends to spread a carrier. The trapped hole's energy is taken from its orbital, as calculated in the same structure without that carrier.", "At a charge of −1, it has 4 Bi at 2.31 Å and 8 F at 2.59 to 2.72 Å, where F had 4 Bi at 2.48 Å and 8 F at 2.58 to 2.70 Å.", "With self-interaction taken out, the study in r²SCAN traps a hole 1.49 eV from the valence-band top, at a charge of 0. Methods can differ by half an eV or more on such a carrier, even on one structure.", "These further numbers aren't settled. A state at a charge of 0 isn't counted, since a carrier is bound less than in r²SCAN with its self-interaction taken out. If it is counted, then by HSE06's own states, at 0 and −1, (0/−1) lies 0.28 eV above the valence-band top. The energy of so spread a hole depends on the cell. At its one k-point, the perfect crystal's highest filled level lies 0.05 eV below the valence-band top, and the hole gains up to 0.13 eV by exchange with itself.", "No starting structure put a second hole into the first one's distortion, so a state with two may lie lower than any here, which would deepen its level or add one."]}, "run_times": {"this_property": ["Our DFT code, r²SCAN single point (18 atoms, 45 k-points): 11 s on 4 vCPUs (AMD EPYC).", "Our DFT code, HSE06 single point with band energies (18 atoms, 3×3×3 k-mesh, bands at 3 k-points): 54 s on 16 vCPUs (AMD EPYC).", "Our DFT code, r²SCAN single point with band energies (18 atoms, 5×5×5 k-mesh, bands at 4 k-points): 29 s on 4 vCPUs (Intel Xeon).", "Our DFT code, r²SCAN DFPT Γ-point phonons, permittivity and Born charges with their ground state (18 atoms, 45 k-points, further k-points of its own for the field's response): 49 s on 16 vCPUs (AMD EPYC).", "pydefect, finite-size charge corrections, 19 runs: 2 to 3 s each on 4 vCPUs, summing to 45 s.", "Its runs, timed or not, include those on the perfect crystal, and the semilocal search for the defect's structures."]}}